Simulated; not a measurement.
{"formula": "Y2MgCu4Ga3", "space_group": "P-4m2", "property": "plasma frequency and Fermi velocity", "method": {"name": "r²SCAN", "program": "The DFT code and BoltzTraP2 26.3.1", "known_error": "In our tests on 28 metals, its plasma frequencies missed the measured ones by 13% in the median and were mostly too high, most of all in the magnets Fe and FeSn, at 1.7 and 2.6 times the measured."}, "notes": ["BoltzTraP2 interpolated the bands from 1887 irreducible k-points. The sums over the Fermi surface are at 300 K, without spin–orbit coupling. The plasma frequency is Drude's, unscreened. All electrons are taken to have one mean free path λ, which isn't calculated. Correlations that make electrons heavier are left out."], "values": {"plasma_frequency_eV": 5.18, "rms_fermi_velocity_1e5_m_per_s": 5.48, "resistivity_times_mean_free_path_1e-16_ohm_m2": 10.9, "lowest_plasma_frequency_eV": 4.15, "highest_plasma_frequency_eV": 5.62, "resistivity_times_mean_free_path_along_best_axis_1e-16_ohm_m2": 9.01, "resistivity_times_mean_free_path_along_worst_axis_1e-16_ohm_m2": 18.3}, "structure": {"cell": {"a": 4.122, "c": 10.24}, "sites": [["Y", "2g", 0, 0.5, 0.2658], ["Mg", "1a", 0, 0, 0], ["Cu", "1c", 0.5, 0.5, 0.5], ["Cu", "1d", 0, 0, 0.5], ["Cu", "2g", 0, 0.5, 0.8558], ["Ga", "1b", 0.5, 0.5, 0], ["Ga", "2g", 0, 0.5, 0.6255]], "relaxed_in": "r²SCAN", "starting_structure": "a calculated one from the Alexandria database"}, "ground_state": {"method": "r²SCAN", "program": "dft", "energy_above_hull_meV_per_atom": 50, "magnetic_order": "none"}, "notes_on_the_results": {"notes": ["The plasma frequency is 5.62 eV in the ab plane and 4.15 along c, with a root mean square of 5.18. On their own k-mesh, these sums have 0.59 states per eV and atom at the Fermi level.", "The resistivity times λ is 9.01 × 10⁻¹⁶ Ω m² in the ab plane and 18.3 along c, with a harmonic mean of 10.9."]}, "run_times": {"this_property": ["r²SCAN single point with band energies (10 atoms, 256 k-points, bands at 50 k-points): 15 s on 4 vCPUs (AMD EPYC).", "r²SCAN single point with band energies, 9 runs (10 atoms, 256 k-points): from 26 s (bands at 288 k-points) to 61 s (bands at 320 k-points) on 16 vCPUs (Intel Xeon), summing to 5.5 min.", "BoltzTraP2, band interpolation and Boltzmann transport, 5 runs (10 atoms, 8 bands): from 6 s (50 irreducible k-points) to 29 s (1,887 irreducible k-points) on 4 vCPUs (Intel Xeon), summing to 61 s.", "Together these used 93 vCPU-minutes."]}}